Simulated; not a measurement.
{"series": "Bi adatoms at steps of Re", "what_changes": "the step", "about": "These values are gathered from the members' own records, and the series may have further members that aren't given here. A pair of members is compared in the methods that have both. The methods disagree on it if two put it in opposite orders, each by more than any stated margin, and it's otherwise too close to tell if one is within that margin. Signs are counted likewise. A percentage is null where the mean size is within the margin. Agreement between methods doesn't show that they're right.", "quantities": [{"quantity": "barrier for hopping along the step's foot, in eV", "methods_and_checks": ["Plane-wave PAW in the DFT code. Sites and paths were searched on a learned potential that was corrected to each member's first method, and were converged in every semilocal one, while any hybrid's values are single points. The steps lie only four to six rows apart, and wider terraces weren't tried. That, the slab's thinness and its k-mesh can each move a small value by a large part of itself. A barrier for hopping is the highest saddle on the lowest route that was found from the adatom's lowest site to a copy of it, less that site's energy. Against 5 measured barriers along steps, r²SCAN+rVV10's median error is 35% (0.27 eV), and against 10 measured Ehrlich–Schwoebel barriers it is 0.15 eV (120% of their mean size), with 0.68 eV the worst. PBEsol's are 39% and 136%, and RPBE's 30% and 98%. Always guessing the median measured value would err by 18% and 0.05 eV (44%), so both miss our marks. It was noticed afterwards that one measured descent probably counts from a trap at the step's brink. Counted so, r²SCAN+rVV10's median error falls to 0.10 eV (85%), which still misses. Real steps have kinks, at which descent can be easier."], "members": [{"member": "a B step (with a triangular microfacet) of Re(0001)", "r²SCAN+rVV10": 0.463, "PBEsol": 0.453, "RPBE": 0.406}, {"member": "an A step (with a square microfacet) of Re(0001)", "r²SCAN+rVV10": 0.768, "PBEsol": 0.717, "RPBE": 0.688}], "agreement": {"margin": 0.02, "all methods": {"on_each_member's_sign": {"agree": 2, "disagree": 0}, "on_each_pair's_order": {"agree": 1, "disagree": 0}}, "PBEsol against r²SCAN+rVV10": {"on_each_member's_sign": {"agree": 2, "disagree": 0}, "on_each_pair's_order": {"agree": 1, "disagree": 0}, "mean_difference": -0.0305, "mean_absolute_difference_as_percent_of_the_mean_size": 5.0, "mean_absolute_difference_in_changes_between_members_as_percent_of_their_mean_size": 13.4}, "RPBE against r²SCAN+rVV10": {"on_each_member's_sign": {"agree": 2, "disagree": 0}, "on_each_pair's_order": {"agree": 1, "disagree": 0}, "mean_difference": -0.0685, "mean_absolute_difference_as_percent_of_the_mean_size": 11.1, "mean_absolute_difference_in_changes_between_members_as_percent_of_their_mean_size": 7.5}}}, {"quantity": "Ehrlich–Schwoebel barrier, by a hop, in eV", "methods_and_checks": ["Plane-wave PAW in the DFT code. Sites and paths were searched on a learned potential that was corrected to each member's first method, and were converged in every semilocal one, while any hybrid's values are single points. The steps lie only four to six rows apart, and wider terraces weren't tried. That, the slab's thinness and its k-mesh can each move a small value by a large part of itself. An Ehrlich–Schwoebel barrier is the descent's saddle less that of the terrace's hop. Against 5 measured barriers along steps, r²SCAN+rVV10's median error is 35% (0.27 eV), and against 10 measured Ehrlich–Schwoebel barriers it is 0.15 eV (120% of their mean size), with 0.68 eV the worst. PBEsol's are 39% and 136%, and RPBE's 30% and 98%. Always guessing the median measured value would err by 18% and 0.05 eV (44%), so both miss our marks. It was noticed afterwards that one measured descent probably counts from a trap at the step's brink. Counted so, r²SCAN+rVV10's median error falls to 0.10 eV (85%), which still misses. Real steps have kinks, at which descent can be easier."], "members": [{"member": "a B step (with a triangular microfacet) of Re(0001)", "r²SCAN+rVV10": 0.352, "PBEsol": 0.414, "RPBE": 0.286}, {"member": "an A step (with a square microfacet) of Re(0001)", "r²SCAN+rVV10": 0.322, "PBEsol": 0.363, "RPBE": 0.241}], "agreement": {"margin": 0.02, "all methods": {"on_each_member's_sign": {"agree": 2, "disagree": 0}, "on_each_pair's_order": {"agree": 1, "disagree": 0}}, "PBEsol against r²SCAN+rVV10": {"on_each_member's_sign": {"agree": 2, "disagree": 0}, "on_each_pair's_order": {"agree": 1, "disagree": 0}, "mean_difference": 0.0515, "mean_absolute_difference_as_percent_of_the_mean_size": 15.3, "mean_absolute_difference_in_changes_between_members_as_percent_of_their_mean_size": 70.0}, "RPBE against r²SCAN+rVV10": {"on_each_member's_sign": {"agree": 2, "disagree": 0}, "on_each_pair's_order": {"agree": 1, "disagree": 0}, "mean_difference": -0.0735, "mean_absolute_difference_as_percent_of_the_mean_size": 21.8, "mean_absolute_difference_in_changes_between_members_as_percent_of_their_mean_size": 50.0}}}, {"quantity": "energy at the step's foot, from the terrace, in eV", "methods_and_checks": ["Plane-wave PAW in the DFT code. Sites and paths were searched on a learned potential that was corrected to each member's first method, and were converged in every semilocal one, while any hybrid's values are single points. The steps lie only four to six rows apart, and wider terraces weren't tried. That, the slab's thinness and its k-mesh can each move a small value by a large part of itself. It is negative where the step's foot binds the adatom more strongly than the terrace does. It wasn't checked against measurements."], "members": [{"member": "a B step (with a triangular microfacet) of Re(0001)", "r²SCAN+rVV10": -0.549, "PBEsol": -0.587, "RPBE": -0.403}, {"member": "an A step (with a square microfacet) of Re(0001)", "r²SCAN+rVV10": -1.102, "PBEsol": -1.078, "RPBE": -0.921}], "agreement": {"margin": 0.02, "all methods": {"on_each_member's_sign": {"agree": 2, "disagree": 0}, "on_each_pair's_order": {"agree": 1, "disagree": 0}}, "PBEsol against r²SCAN+rVV10": {"on_each_member's_sign": {"agree": 2, "disagree": 0}, "on_each_pair's_order": {"agree": 1, "disagree": 0}, "mean_difference": -0.007, "mean_absolute_difference_as_percent_of_the_mean_size": 3.8, "mean_absolute_difference_in_changes_between_members_as_percent_of_their_mean_size": 11.2}, "RPBE against r²SCAN+rVV10": {"on_each_member's_sign": {"agree": 2, "disagree": 0}, "on_each_pair's_order": {"agree": 1, "disagree": 0}, "mean_difference": 0.164, "mean_absolute_difference_as_percent_of_the_mean_size": 19.8, "mean_absolute_difference_in_changes_between_members_as_percent_of_their_mean_size": 6.3}}}, {"quantity": "adsorption energy at the step's foot, in eV", "methods_and_checks": ["Plane-wave PAW in the DFT code. Sites and paths were searched on a learned potential that was corrected to each member's first method, and were converged in every semilocal one, while any hybrid's values are single points. The steps lie only four to six rows apart, and wider terraces weren't tried. That, the slab's thinness and its k-mesh can each move a small value by a large part of itself. An adsorption energy is from the clean slab and the free atom, and is negative where the atom binds. Against 26 measured adsorption energies of metal atoms, nearly all on metals, r²SCAN+rVV10's median error is 26% (0.53 eV; always guessing the measured median gives 15%), and it binds too strongly in 21. That misses our mark of 10%."], "members": [{"member": "a B step (with a triangular microfacet) of Re(0001)", "r²SCAN+rVV10": -4.534, "PBEsol": -4.844, "RPBE": -3.762}, {"member": "an A step (with a square microfacet) of Re(0001)", "r²SCAN+rVV10": -5.024, "PBEsol": -5.291, "RPBE": -4.217}], "agreement": {"margin": 0.02, "all methods": {"on_each_member's_sign": {"agree": 2, "disagree": 0}, "on_each_pair's_order": {"agree": 1, "disagree": 0}}, "PBEsol against r²SCAN+rVV10": {"on_each_member's_sign": {"agree": 2, "disagree": 0}, "on_each_pair's_order": {"agree": 1, "disagree": 0}, "mean_difference": -0.289, "mean_absolute_difference_as_percent_of_the_mean_size": 6.0, "mean_absolute_difference_in_changes_between_members_as_percent_of_their_mean_size": 8.8}, "RPBE against r²SCAN+rVV10": {"on_each_member's_sign": {"agree": 2, "disagree": 0}, "on_each_pair's_order": {"agree": 1, "disagree": 0}, "mean_difference": 0.79, "mean_absolute_difference_as_percent_of_the_mean_size": 16.5, "mean_absolute_difference_in_changes_between_members_as_percent_of_their_mean_size": 7.1}}}]}